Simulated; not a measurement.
{"formula": "Sn4PTe2Se", "space_group": "P2/m", "property": "electric field gradients and quadrupole couplings", "method": {"name": "r²SCAN+rVV10", "program": "dft", "known_error": "In our tests on 74 crystals, 83 quadrupole couplings of various elements lay typically 10% from the measured ones, and within 25% four times in five, though small ones can be far off."}, "notes": ["The gradients are for atoms at rest. Vzz is the tensor's principal value of largest size. A site's number counts its element's sites in the structure's order.", "Spin–orbit coupling is left out, which can move the gradients at and beside Sn and Te. In our tests it moved some heavy elements' by next to nothing, and Bi's in Bi₂Se₃ by over half."], "caution": "Some of these results are doubtful; see the notes after them.", "values": {"sites": {"Sn1": {"Vzz_1e21_V_per_m2": -5.26, "asymmetry": 0.02}, "Sn2": {"Vzz_1e21_V_per_m2": 5.72, "asymmetry": 0.25}, "P": {"Vzz_1e21_V_per_m2": -1.04, "asymmetry": 0.23, "Vzz_axis": "along c"}, "Te1": {"Vzz_1e21_V_per_m2": 9.96, "asymmetry": 0.1}, "Te2": {"Vzz_1e21_V_per_m2": 8.5, "asymmetry": 0.17}, "Se": {"Vzz_1e21_V_per_m2": -4.7, "asymmetry": 0.53}}}, "structure": {"cell": {"a": 7.396, "b": 4.215, "c": 7.439, "beta": 109.1}, "sites": [["Sn", "2m", 0.2475, 0, 0.7735], ["Sn", "2n", 0.2297, 0.5, 0.2208], ["P", "1a", 0, 0, 0], ["Te", "1f", 0, 0.5, 0.5], ["Te", "1g", 0.5, 0, 0.5], ["Se", "1e", 0.5, 0.5, 0]], "relaxed_in": "r²SCAN+rVV10", "starting_structure": "a calculated one from the Alexandria database"}, "ground_state": {"method": "r²SCAN+rVV10", "program": "dft", "energy_above_hull_meV_per_atom": 63, "magnetic_order": "none"}, "notes_on_the_results": {"notes": ["At P, a coarser mesh of k-points changes the gradient by 16%.", "By Löwdin's projections, P's p orbital along the axis of Vzz holds 1.26 electrons, and the two across it 1.22 each on average. These counts move charge from anions to cations, so they compare only between sites with like neighbours, and to about 0.03 electron. In our tests an imbalance of under 0.2 electron followed the gradient poorly.", "At Sn1, Sn2, Te1, Te2 and Se, a coarser mesh of k-points may change the gradient by up to a quarter, or by 0.04 × 10²¹ V/m² where it is small."]}, "run_times": {"this_property": ["r²SCAN+rVV10 single point with electric field gradients, 2 runs (8 atoms): 19 s (864 k-points) and 34 s (1,760 k-points) on 16 vCPUs (Intel Xeon).", "r²SCAN+rVV10 single point (8 atoms, 384 k-points): 8 s on 16 vCPUs (AMD EPYC).", "Together these used 16 vCPU-minutes."]}}